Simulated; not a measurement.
{"formula": "NaLaRhH5", "space_group": "P4/nmm", "property": "orbital make-up of the electronic states", "method": {"name": "r²SCAN, with Löwdin's projections of the states", "program": "our DFT code", "known_error": "In our tests on 61 crystals, our DFT code and VASP agreed within 0.05 eV on a centre and 1 point on a share nine times in ten, but another choice of orbitals often changes a share by 10 to 60% of itself, and typically moves a centre by 0.1 eV, or by 0.3 for an early metal's d and 0.7 for a metal's p."}, "notes": ["Our DFT code projects the states on free atoms' orbitals, made orthogonal by Löwdin's method, and our own script averages over energy, so counts and shares are approximate.", "A shell's centre is the mean energy of the middle 80% of its filled states, over all its element's atoms, and its marks are the means around their 10% and 90% points. Its count includes its share of the bonds, so a formally empty shell has one too.", "Energies are from the valence-band top, and states are counted down to −12 eV, or −17 for La 5d. A shell may have gaps between its marks, so its centre is a mean and needn't be a level. Weight in a distant band can pull a mark far out, and the centre too.", "The shares of the highest filled and the lowest empty state are means over any states that are degenerate with them. Those within 0.3 eV can differ, since a flatter band nearby can outweigh that state.", "The rest of the states lies in shells that aren't named, such as most elements' outer s, or in no orbital, as between the atoms. Most metals' empty p shells aren't projected on, so their neighbours' counts and shares take in part of that weight.", "The d shell of La is wide enough to take in part of the neighbours' states, so its weight in the filled states can be too high.", "The f shell of La is empty in the free atom, so its count is mixed in from other states, and its weight in the filled states depends much on the projection.", "r²SCAN puts the empty f levels of La too low, so their share of the lowest empty states can be too high."], "caution": "The crystal's structure or ground state is in some doubt; see the notes after the results.", "values": {"filled_shells": {"La 5d": {"electrons_per_atom": 1.9, "centre_eV": -2.89, "lower_mark_eV": -6.2, "upper_mark_eV": -0.5}, "La 4f": {"electrons_per_atom": 0.2, "centre_eV": -2.55, "lower_mark_eV": -5.6, "upper_mark_eV": -0.3}, "Rh 4d": {"electrons_per_atom": 8.2, "centre_eV": -3.56, "lower_mark_eV": -6.4, "upper_mark_eV": -2.6}, "H 1s": {"electrons_per_atom": 1.2, "centre_eV": -4.78, "lower_mark_eV": -6.9, "upper_mark_eV": -2.5}}, "shares_within_0.3_eV_of_the_valence_band_top_percent": {"H 1s": 28, "Rh 4d": 27, "La 5d": 24, "La 4f": 5, "the rest": 16}, "shares_within_0.3_eV_of_the_conduction_band_bottom_percent": {"La 5d": 57, "Rh 4d": 22, "H 1s": 10, "La 4f": 5, "the rest": 6}, "shares_of_the_highest_filled_state_percent": {"H 1s": 41, "Rh 4d": 27, "La 4f": 8, "the rest": 25}, "shares_of_the_lowest_empty_state_percent": {"La 5d": 80, "Rh 4d": 19, "H 1s": 1}}, "structure": {"origin_choice": 2, "cell": {"a": 5.197, "c": 7.561}, "sites": [["Na", "2a", 0.75, 0.25, 0], ["La", "2b", 0.75, 0.25, 0.5], ["Rh", "2c", 0.25, 0.25, 0.2648], ["H", "2c", 0.25, 0.25, 0.0427], ["H", "8j", 0.0231, 0.0231, 0.2615]], "relaxed_in": "r²SCAN", "starting_structure": "a calculated one, made by putting other elements into a structure from the Materials Project or the Crystallography Open Database and relaxing it with the learned potential PET-OMat"}, "ground_state": {"method": "r²SCAN", "program": "our DFT code", "energy_above_hull_meV_per_atom": 56, "magnetic_order": "none"}, "notes_on_the_results": {"notes": ["The remaining notes are on the crystal's structure and ground state.", "In r²SCAN, a gap as narrow as this crystal's is often half the real one, or less."]}, "run_times": {"this_property": ["Our DFT code, r²SCAN single point with density of states (16 atoms, 144 k-points, 968-point k-mesh for the density of states): 14 s on 16 vCPUs (Intel Xeon)."]}}